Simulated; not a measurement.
{"formula": "Au", "space_group": "Fm-3m", "property": "sound speeds, the Debye temperature, and rough estimates of the thermal conductivity", "method": {"name": "Christoffel's equation for sound, starting from the crystal as relaxed in PBE+D3", "program": "dft", "run_in": "PBE+D3", "by_quantity": ["Debye temperature, longitudinal speed of sound, transverse speed of sound: PBE+D3, from the elastic constants"], "in_general": "The elastic constants, from strained cells in the ground state's own method, give the speeds and the Debye temperature. Cahill's model gives the conductivity of a glass, and Slack's formula a rough one for the crystal, with no scattering calculated and the anharmonicity guessed from Poisson's ratio. In our test on 51 measured crystals, with r²SCAN's elastic constants, Slack's was typically off by a factor of 2.6, either way. The ground state's own program gives the stresses. Our own scripts fit the elastic constants to them, and apply the published formulas."}, "structure": {"cell": {"a": 4.102}, "sites": [["Au", "4a", 0, 0, 0]], "relaxed_in": "PBE+D3", "starting_structure": "a measured one from the Crystallography Open Database"}, "values": {"longitudinal_sound_speed_of_a_polycrystal_in_km/s": 3.22, "shear_sound_speed_of_a_polycrystal_in_km/s": 1.14, "Debye_mean_of_the_sound_speeds_in_km/s": 1.29, "highest_sound_speed_in_any_direction_in_km/s": 3.35, "lowest_sound_speed_in_any_direction_in_km/s": 0.85, "acoustic_impedance_of_a_polycrystal_in_MRayl": 61.1, "Debye_temperature_from_the_elastic_constants_in_K": 148, "least_lattice_thermal_conductivity_at_300_K_by_Cahill's_model_in_W/(m_K)": 0.44, "lattice_thermal_conductivity_at_300_K_by_Slack's_formula_in_W/(m_K)": null}, "notes_on_the_results": {"notes": ["Sound, from the elastic constants by the DFT code's PBE+D3: in a polycrystal 3.22 km/s lengthwise and 1.14 in shear, from a bulk modulus of 164 GPa, a shear modulus of 24.8 GPa and a density of 18.95 g/cm³. Its acoustic impedance is 61.1 MRayl.", "The three waves' speeds in km/s are 3.10, 1.39 and 1.39 along a. Over all directions they range from 0.85 to 3.35.", "Debye temperature: 148 K, from a mean speed of 1.29 km/s, which is over the single crystal's directions and weights the slowest waves most.", "Cahill's model gives 0.44 W/(m K) at 300 K for the conductivity that its lattice would have as a glass, which is roughly the least that it could have.", "In PBE+D3 it is a metal, whose electrons carry and scatter heat, so Slack's estimate is left out."]}, "run_times": {"this_calculation": ["PBE+D3 relaxation in a fixed cell for the elastic constants, 2 runs (1 atom, 28×28×28 k-mesh, 1 step): 9 s each on 4 vCPUs (AMD EPYC)."]}}